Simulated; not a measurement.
{"formula": "MgO", "space_group": "Fm-3m", "property": "a dopant's or impurity's charge states, levels and formation energy", "of": {"defect": "interstitial As"}, "series": ["Guests between the atoms in MgO (Fm-3m)", "As between the atoms in different crystals"], "results": {"r²SCAN": {"method": {"name": "r²SCAN supercell at one k-point, searched from several starting structures in PBEsol, with more supplied afterwards, corrected for its size, and set against HSE06's band edges, with the energies of the states that are stable or nearly so from a larger supercell of 160 atoms", "program": "VASP 6.6.1 for the supercells and the alignment of the band edges, and our DFT code for the host's permittivities, gap in HSE06 and competing phases, with our own scripts for the search, the relaxations and the size correction", "known_error": "As it's run here, against 10 measured levels of interstitials (all in Si or Ge), this method was 0.08 eV off on average, or 7% of the gap (18% at worst), where guessing mid-gap is 27% off. Any that it didn't find in the gap (2) count as at its edge. That passed our mark. The tests of the method as it's run here weren't blind: the calculation, and our rules for which values count, were refined after results on those cases had been seen, though nothing was fitted to them. Formation energies were checked only for 8 interstitial 3d metals in Si, and were 0.43 eV (16%) from measured ones on average, and mostly too low.", "formation_energies": "They are VASP's, all lowered by 0.13 eV, which is our DFT code's difference from it on single points at a charge of +3, each with its own elements. That is because VASP's PAW files here are lighter. At a charge of +1 the shifted energy still lies about 0.13 eV below our DFT code's."}, "values": {"host_band_gap_in_HSE06_eV": 6.54, "stable_charges": [5, 3, 1, -1, -3], "further_charges_may_be_stable": true, "transition_levels": [{"charges": "+5/+3", "above_valence_band_eV": 0.04, "below_conduction_band_eV": 6.5}, {"charges": "+3/+1", "above_valence_band_eV": 3.31, "below_conduction_band_eV": 3.23}, {"charges": "+1/-1", "above_valence_band_eV": 3.97, "below_conduction_band_eV": 2.56}, {"charges": "-1/-3", "above_valence_band_eV": 5.71, "below_conduction_band_eV": 0.83}], "formation_energy_with_fermi_level_at_valence_band_top_eV": {"+5": 1.33, "+4": 1.48, "+3": 1.42, "+2": 4.84, "+1": 8.03, "0": 12.06, "-1": 15.98, "-2": 22.2, "-3": 27.4}, "formation_energy_with_fermi_level_in_mid_gap_eV": 11.22, "growth_for_these_energies": {"favours_the_defect": "most", "chemical_potentials_from_elements_at_0_K_eV": {"As": 0.0}, "in_equilibrium_with": ["elemental As"]}, "capture_of_a_carrier": {"charge_before": 2, "captures": "electron", "zero_phonon_line_eV": 3.34, "relaxation_energy_eV": 1.89, "mean_phonon_energy_meV": 73, "huang_rhys_factor": 25.8, "classical_barrier_to_nonradiative_capture_eV": 0.28, "emission_peak_if_radiative_eV": 1.45, "emission_width_at_300_K_eV": 0.93}}, "bader_charges": {"method": "Bader's partition of r²SCAN's density in our DFT code, on VASP's structures and spins, in units of e. They are usually much smaller than formal charges.", "by_the_cell's_charge": {"+5": {"guest": 2.72, "nearest_neighbours": [{"element": "O", "count": 6, "mean_charge": -1.49, "in_the_perfect_crystal": -1.74}]}, "+3": {"guest": 1.65, "nearest_neighbours": [{"element": "O", "count": 3, "mean_charge": -1.49, "in_the_perfect_crystal": -1.74}]}, "+1": {"guest": 0.25, "nearest_neighbours": [{"element": "Mg", "count": 3, "mean_charge": 1.71, "in_the_perfect_crystal": 1.74}, {"element": "O", "count": 3, "mean_charge": -1.54, "in_the_perfect_crystal": -1.74}]}, "−1": {"guest": -1.01, "nearest_neighbours": [{"element": "O", "count": 1, "mean_charge": -1.51, "in_the_perfect_crystal": -1.74}]}, "−3": {"guest": -2.32, "nearest_neighbours": [{"element": "Mg", "count": 6, "mean_charge": 1.71, "in_the_perfect_crystal": 1.74}]}}}, "second_code": {"method": "Our DFT code repeated the stable states in r²SCAN as single points on VASP's structures and spins, with its own PAW files and its own energies of the elements. It then searched each for a lower electronic state, with the spin free and the atoms held. The structures, the band edges, any change in a larger supercell and any hydrogen-like estimate are taken from the first calculation, so those aren't checked.", "levels_above_valence_band": {"(+5/+3)": {"VASP_eV": 0.04, "dft_eV": 0.1, "difference_as_percent_of_the_gap": 0.9}, "(+3/+1)": {"VASP_eV": 3.31, "dft_eV": 3.37, "difference_as_percent_of_the_gap": 1.0}, "(+1/−1)": {"VASP_eV": 3.97, "dft_eV": 3.97, "difference_as_percent_of_the_gap": -0.1}, "(−1/−3)": {"VASP_eV": 5.71, "dft_eV": 5.67, "difference_as_percent_of_the_gap": -0.6}}, "formation_energy_from_the_elements_in_mid_gap": {"VASP_eV": 11.35, "dft_eV": 11.22, "difference_as_percent": -1.1}, "search_by_charge": {"+5": "It found no state more than 0.05 eV lower.", "+3": "It found no state more than 0.05 eV lower.", "+1": "It found no state more than 0.05 eV lower.", "−1": "It found no state more than 0.05 eV lower.", "−3": "It found no state more than 0.05 eV lower."}}, "g0w0": {"method": "Our DFT code ran G₀W₀ from r²SCAN, without spin–orbit coupling, on the host's own cell, with a k-mesh of 5×5×5, and on the defect's closed shells, with the supercell's 78 sites and one k-point. A closed shell's quasiparticle gives the level with the atoms held, and our own code corrects that for the cell's size, taking its charge as a point. VASP's energy of the relaxation that follows is added where an electron leaves, and subtracted where one arrives. A level that takes several electrons at once is the mean of its steps. These levels weren't converged in the cell's size or checked against measurements, and a d or f level can depend strongly on the functional from which G₀W₀ starts.", "host's_gap_eV": 8.15, "levels": {"(+5/+3)": {"r²SCAN's_level_as_percent_of_HSE06's_gap": 1, "G₀W₀'s_level_above_its_valence_band_eV": 0.45, "as_percent_of_its_gap": 5, "steps": [{"from_charge": 5, "to_charge": 4, "G₀W₀'s_level_with_the_atoms_held_eV": 3.7, "r²SCAN's_relaxation_energy_eV": 3.03, "change_in_a_larger_supercell_eV": 0.23}, {"from_charge": 3, "to_charge": 4, "G₀W₀'s_level_with_the_atoms_held_eV": -0.71, "r²SCAN's_relaxation_energy_eV": 0.75, "change_in_a_larger_supercell_eV": -0.05}]}, "(+3/+1)": {"r²SCAN's_level_as_percent_of_HSE06's_gap": 51, "G₀W₀'s_level_above_its_valence_band_eV": 4.06, "as_percent_of_its_gap": 50, "steps": [{"from_charge": 3, "to_charge": 2, "G₀W₀'s_level_with_the_atoms_held_eV": 7.14, "r²SCAN's_relaxation_energy_eV": 2.83}, {"from_charge": 1, "to_charge": 2, "G₀W₀'s_level_with_the_atoms_held_eV": 2.34, "r²SCAN's_relaxation_energy_eV": 1.45, "change_in_a_larger_supercell_eV": 0.01}]}, "(+1/−1)": {"r²SCAN's_level_as_percent_of_HSE06's_gap": 61, "G₀W₀'s_level_above_its_valence_band_eV": 4.68, "as_percent_of_its_gap": 57, "steps": [{"from_charge": 1, "to_charge": 0, "G₀W₀'s_level_with_the_atoms_held_eV": 7.63, "r²SCAN's_relaxation_energy_eV": 2.71, "change_in_a_larger_supercell_eV": -0.09}, {"from_charge": -1, "to_charge": 0, "G₀W₀'s_level_with_the_atoms_held_eV": 3.28, "r²SCAN's_relaxation_energy_eV": 1.19, "change_in_a_larger_supercell_eV": 0.06}]}, "(−1/−3)": {"r²SCAN's_level_as_percent_of_HSE06's_gap": 87, "G₀W₀'s_level_above_its_valence_band_eV": 6.52, "as_percent_of_its_gap": 80, "steps": [{"from_charge": -1, "to_charge": -2, "G₀W₀'s_level_with_the_atoms_held_eV": 9.15, "r²SCAN's_relaxation_energy_eV": 1.43, "doubt": "Relaxed from its copy nearest the initial structure, the final state lies 0.13 eV lower in this supercell, so the relaxation energy is unsure by at least that difference.", "change_in_a_larger_supercell_eV": -0.39}, {"from_charge": -3, "to_charge": -2, "G₀W₀'s_level_with_the_atoms_held_eV": 4.07, "r²SCAN's_relaxation_energy_eV": 1.35, "change_in_a_larger_supercell_eV": 0.3}]}}}}, "HSE06": {"method": {"name": "HSE06 supercell at one k-point, with the atoms relaxed from where r²SCAN left them after a search in PBEsol, and from the structures that were supplied afterwards, and corrected for its size, with r²SCAN's changes of energy in a larger supercell of 160 atoms", "program": "Our DFT code, after the semilocal runs in VASP 6.6.1, with our own scripts for the search, the relaxations and the size correction", "known_error": "As it's run here, against 9 measured levels of interstitials (all in Si or Ge), this method was 0.13 eV off on average, or 12% of the gap (28% at worst), where guessing mid-gap is 26% off. Any that it didn't find in the gap (2) count as at its edge. That missed our pass mark, since it lacked over a fifth of the levels. It gave no value for 1 more. The tests of the method as it's run here weren't blind: the calculation, and our rules for which values count, were refined after results on those cases had been seen, though nothing was fitted to them."}, "values": {"host_band_gap_eV": 6.54, "stable_charges": [3, 1, -1, -3], "transition_levels": [{"charges": "+3/+1", "above_valence_band_eV": 3.38, "below_conduction_band_eV": 3.16}, {"charges": "+1/-1", "above_valence_band_eV": 3.89, "below_conduction_band_eV": 2.65}, {"charges": "-1/-3", "above_valence_band_eV": 5.6, "below_conduction_band_eV": 0.94}]}}, "DD-RSH-CAM": {"method": {"name": "DD-RSH-CAM supercell at one k-point, with the atoms relaxed from where r²SCAN left them after a search in PBEsol, and from the structures that were supplied afterwards, and corrected for its size, with r²SCAN's changes of energy in a larger supercell of 160 atoms", "program": "Our DFT code, after the semilocal runs in VASP 6.6.1, with our own scripts for the search, the relaxations and the size correction", "known_error": "As it's run here, against 9 measured levels of interstitials (all in Si or Ge), this method was 0.23 eV off on average, or 20% of the gap (54% at worst), and mostly too high, where guessing mid-gap is 26% off. Any that it didn't find in the gap (2) count as at its edge. That missed our pass mark, since it lacked over a fifth of the levels. It gave no value for 1 more. The tests of the method as it's run here weren't blind: the calculation, and our rules for which values count, were refined after results on those cases had been seen, though nothing was fitted to them."}, "values": {"host_band_gap_eV": 8.53, "stable_charges": [5, 3, 1, -1, -3], "further_charges_may_be_stable": true, "transition_levels": [{"charges": "+5/+3", "above_valence_band_eV": 1.37, "below_conduction_band_eV": 7.16}, {"charges": "+3/+1", "above_valence_band_eV": 4.93, "below_conduction_band_eV": 3.6}, {"charges": "+1/-1", "above_valence_band_eV": 5.14, "below_conduction_band_eV": 3.39}, {"charges": "-1/-3", "above_valence_band_eV": 6.82, "below_conduction_band_eV": 1.71}]}}}, "agreement": "The functionals r²SCAN, HSE06 and DD-RSH-CAM agree that this defect can turn positive (a donor level) or negative (an acceptor level), but not on its charges: in r²SCAN and DD-RSH-CAM it is stable at a charge of +5, +3, +1, −1 and −3; in HSE06 at +3, +1, −1 and −3. A level counts here however deep it is, and needn't dope the crystal. Further charges may be stable in r²SCAN and DD-RSH-CAM. Of the levels that can be compared, (+5/+3) differs most: r²SCAN and DD-RSH-CAM put it 1% and 16% of the way up their gaps, and differ by 15% of the gap. These results aren't independent: they share the structures that were supplied, the hybrids otherwise start from r²SCAN's structures and spins, or from each other's, and try no other charge, and r²SCAN takes HSE06's band edges.", "formation_energy_from_the_elements_in_mid_gap": {"about": "The guest comes from its element at 0 K, and any atom that it replaces returns to its own, so no compound limits their chemical potentials. The Fermi level is in the middle of HSE06's gap, and each method has its own lowest charge there. The elements have r²SCAN's structures and magnetic orders in each method, but for weak moments and moves worth under 0.05 eV, and any change that r²SCAN found in a larger supercell is added in each. Unless it's noted otherwise, the r²SCAN and rev-vdW-DF2 values are VASP's, shifted by our DFT code's difference from it on single points in r²SCAN. The HSE06 value comes from the same code and supercells as its levels, with no dispersion forces. The rev-vdW-DF2 value comes from single points in VASP on r²SCAN's structures and spins, at each charge within 0.5 eV of the lowest in r²SCAN. HSE06's and rev-vdW-DF2's formation energies haven't been checked against measurements. The charge in mid-gap is +3 in r²SCAN, +3 in HSE06, +1 in rev-vdW-DF2.", "r²SCAN": {"program": "VASP, shifted towards our DFT code", "charge": 3, "energy_eV": 11.22}, "HSE06": {"program": "our DFT code", "charge": 3, "energy_eV": 11.12, "by_charge_with_fermi_level_at_valence_band_top_eV": {"+3": 1.32, "+1": 8.08, "−1": 15.85, "−3": 27.06}}, "rev-vdW-DF2": {"program": "VASP, shifted towards our DFT code", "charge": 1, "energy_eV": 11.09}, "agreement": {"on_the_sign": "they agree", "spread_eV": 0.13, "spread_as_percent_of_the_mean_size": 1}}, "explaining_quantities": {"about": "These are for the first supercell, and the charges that came out stable, except those whose energy is only an estimate. Each functional relaxes from the last one's structure, and stops once it's predicted to gain under 8 meV more (16 in r²SCAN, after its first step), so distances may be a few hundredths of an Å off its own minimum, or still the last one's. One k-point can split bonds that should be equal, by as much as 6% for a soft centre in a narrow gap, and so a splitting of that size doesn't show a real distortion. A guest's move off its site may be false too. Orbitals are Kohn–Sham ones at the supercell's one k-point, which misses the band edges, and count from that functional's own valence-band top with no correction for the cell's charge, so they aren't transition levels. The nearest atoms needn't all be bonded.", "host_band_edges_on_r²SCAN's_structure_with_the_mean_potentials_aligned": {"r²SCAN": {"valence_band_top_eV": 0.0, "conduction_band_bottom_eV": 5.66}, "HSE06": {"valence_band_top_eV": -0.84, "conduction_band_bottom_eV": 5.7}}, "host_static_permittivity_in_r²SCAN_principal_values": [9.8, 9.8, 9.8], "r²SCAN": {"moments_and_shares": "within VASP's atomic spheres", "by_charge": {"+5": {"nearest_atoms_Å": {"O": [1.77, 1.77, 1.77, 2.01, 2.01, 2.03]}, "largest_move_of_a_host_atom_Å": 2.07, "the_cell's_moment_μB": 0, "highest_filled_orbital": {"eV": -0.43, "percent_on_the_guest": 0}, "lowest_empty_orbital": {"eV": 2.91, "percent_on_the_guest": 37}}, "+3": {"nearest_atoms_Å": {"O": [1.79, 1.79, 1.79], "Mg": [2.21]}, "largest_move_of_a_host_atom_Å": 1.57, "the_cell's_moment_μB": 0, "highest_filled_orbital": {"eV": 0.22, "percent_on_the_guest": 24}, "lowest_empty_orbital": {"eV": 5.69, "percent_on_the_guest": 32}}, "+1": {"no_atom_moved_in_this_functional": true, "nearest_atoms_Å": {"O": [2.0, 2.01, 2.01], "Mg": [2.24, 2.43, 2.44, 2.45]}, "largest_move_of_a_host_atom_Å": 1.23, "the_cell's_moment_μB": 0, "highest_filled_orbital": {"eV": 2.45, "percent_on_the_guest": 42}, "lowest_empty_orbital": {"eV": 5.41, "percent_on_the_guest": 40}}, "-1": {"nearest_atoms_Å": {"O": [1.77], "Mg": [2.25, 2.25, 2.26]}, "largest_move_of_a_host_atom_Å": 1.46, "the_cell's_moment_μB": 0, "highest_filled_orbital": {"eV": 2.62, "percent_on_the_guest": 41}, "lowest_empty_orbital": {"eV": 6.21, "percent_on_the_guest": 25}}, "-3": {"nearest_atoms_Å": {"Mg": [2.3, 2.3, 2.31, 2.31, 2.35, 2.37]}, "largest_move_of_a_host_atom_Å": 3.47, "the_cell's_moment_μB": 0, "highest_filled_orbital": {"eV": 2.61, "percent_on_the_guest": 44}, "lowest_empty_orbital": {"eV": 6.65, "percent_on_the_guest": 2}}}}, "HSE06": {"moments_and_shares": "Hirshfeld's and Voronoi's, in our DFT code", "by_charge": {"+3": {"nearest_atoms_Å": {"O": [1.77, 1.77, 1.77], "Mg": [2.23]}, "largest_move_of_a_host_atom_Å": 1.57, "the_cell's_moment_μB": 0, "highest_filled_orbital": {"eV": 0.5, "percent_on_the_guest": 25}, "lowest_empty_orbital": {"eV": 6.84, "percent_on_the_guest": 14}}, "+1": {"nearest_atoms_Å": {"O": [1.98, 1.99, 2.0], "Mg": [2.24, 2.44, 2.44, 2.45]}, "largest_move_of_a_host_atom_Å": 1.23, "the_cell's_moment_μB": 0, "highest_filled_orbital": {"eV": 2.7, "percent_on_the_guest": 38}, "lowest_empty_orbital": {"eV": 6.6, "percent_on_the_guest": 32}}, "-1": {"nearest_atoms_Å": {"O": [1.78], "Mg": [2.25, 2.25, 2.26]}, "largest_move_of_a_host_atom_Å": 1.45, "the_cell's_moment_μB": 0, "highest_filled_orbital": {"eV": 2.88, "percent_on_the_guest": 41}, "lowest_empty_orbital": {"eV": 7.24, "percent_on_the_guest": 14}}, "-3": {"nearest_atoms_Å": {"Mg": [2.3, 2.31, 2.31, 2.32, 2.36, 2.36]}, "largest_move_of_a_host_atom_Å": 3.47, "the_cell's_moment_μB": 0, "highest_filled_orbital": {"eV": 2.87, "percent_on_the_guest": 44}, "lowest_empty_orbital": {"eV": 7.54, "percent_on_the_guest": 1}}}}, "DD-RSH-CAM": {"moments_and_shares": "Hirshfeld's and Voronoi's, in our DFT code", "by_charge": {"+5": {"nearest_atoms_Å": {"O": [1.76, 1.76, 1.76, 1.94, 1.95, 1.96]}, "largest_move_of_a_host_atom_Å": 2.1, "the_cell's_moment_μB": 0, "highest_filled_orbital": {"eV": -0.53, "percent_on_the_guest": 0}, "lowest_empty_orbital": {"eV": 7.11, "percent_on_the_guest": 23}}, "+3": {"nearest_atoms_Å": {"O": [1.74, 1.74, 1.74], "Mg": [2.24]}, "largest_move_of_a_host_atom_Å": 1.55, "the_cell's_moment_μB": 0, "highest_filled_orbital": {"eV": 0.85, "percent_on_the_guest": 29}, "lowest_empty_orbital": {"eV": 9.0, "percent_on_the_guest": 8}}, "+1": {"nearest_atoms_Å": {"O": [1.97, 1.99, 2.0], "Mg": [2.26, 2.45, 2.46]}, "largest_move_of_a_host_atom_Å": 1.24, "the_cell's_moment_μB": 0, "highest_filled_orbital": {"eV": 3.13, "percent_on_the_guest": 40}, "lowest_empty_orbital": {"eV": 8.74, "percent_on_the_guest": 30}}, "-1": {"nearest_atoms_Å": {"O": [1.76], "Mg": [2.26, 2.26, 2.26]}, "largest_move_of_a_host_atom_Å": 1.44, "the_cell's_moment_μB": 0, "highest_filled_orbital": {"eV": 3.29, "percent_on_the_guest": 43}, "lowest_empty_orbital": {"eV": 9.3, "percent_on_the_guest": 11}}, "-3": {"nearest_atoms_Å": {"Mg": [2.32, 2.32, 2.33, 2.33, 2.38, 2.38]}, "largest_move_of_a_host_atom_Å": 3.47, "the_cell's_moment_μB": 0, "highest_filled_orbital": {"eV": 3.3, "percent_on_the_guest": 48}, "lowest_empty_orbital": {"eV": 9.58, "percent_on_the_guest": 1}}}}}, "structure": {"host": {"relaxed_in": "r²SCAN", "relaxed_by": "our DFT code", "cell": {"a": 4.204}, "sites": [["Mg", "4a", 0, 0, 0], ["O", "4b", 0.5, 0.5, 0.5]], "starting_structure": "a measured one from the Crystallography Open Database"}, "defect_in_r²SCAN": {"supercell_vectors_Å": [[-6.306, 4.204, 6.306], [-6.306, -6.306, 4.204], [6.306, 4.204, 6.306]], "the_16_nearest_atoms_from_the_guest_by_charge_Å": {"+5": [["O", 1.76, -0.12, 0.11], ["O", -0.13, 1.76, 0.11], ["O", -0.13, -0.13, -1.76], ["O", -0.11, -0.11, 2.0], ["O", -0.12, -2.01, 0.13], ["O", -2.02, -0.13, 0.11], ["Mg", -1.35, -1.34, 1.36], ["Mg", 2.03, -0.14, -2.04], ["Mg", -0.16, 2.04, -2.03], ["Mg", 2.03, 2.06, 0.14], ["Mg", -0.16, 2.02, 2.29], ["Mg", 2.02, -0.14, 2.3], ["Mg", -0.15, -2.31, -2.02], ["Mg", 2.02, -2.31, 0.15], ["Mg", -2.32, 2.02, 0.13], ["Mg", -2.31, -0.16, -2.03]], "+3": [["O", 1.76, -0.22, 0.22], ["O", -0.22, 1.76, 0.22], ["O", -0.22, -0.22, -1.76], ["Mg", -1.28, -1.27, 1.27], ["O", -0.37, -0.36, 2.63], ["O", -2.65, -0.36, 0.36], ["O", -0.37, -2.65, 0.37], ["Mg", 1.91, -0.35, -1.9], ["Mg", -0.37, 1.91, -1.9], ["Mg", 1.91, 1.91, 0.35], ["O", 1.76, 1.77, -1.76], ["Mg", -0.37, 1.74, 2.54], ["Mg", 1.73, -0.36, 2.55], ["Mg", -0.37, -2.55, -1.73], ["Mg", 1.73, -2.56, 0.37], ["Mg", -2.57, 1.73, 0.35]], "+1": [["O", -0.72, 0.7, 1.73], ["O", -0.71, -1.74, -0.7], ["O", 1.75, 0.7, -0.71], ["Mg", -1.3, 1.28, -1.3], ["Mg", 1.69, 0.54, 1.66], ["Mg", -0.56, -1.69, 1.66], ["Mg", 1.69, -1.69, -0.55], ["O", 1.68, -1.68, 1.63], ["O", -0.6, 2.87, -0.62], ["O", -0.59, 0.57, -2.88], ["O", -2.88, 0.58, -0.61], ["Mg", -0.6, 2.72, 1.5], ["Mg", 1.52, 2.71, -0.61], ["Mg", -0.59, -1.53, -2.72], ["Mg", 1.53, 0.58, -2.73], ["Mg", -2.73, -1.52, -0.6]], "-1": [["O", -1.02, -1.01, 1.04], ["Mg", 2.23, -0.24, 0.24], ["Mg", -0.25, 2.23, 0.25], ["Mg", -0.27, -0.27, -2.23], ["Mg", -0.13, -0.12, 2.46], ["Mg", -0.13, -2.46, 0.16], ["Mg", -2.47, -0.16, 0.15], ["O", 2.02, -0.17, -2.01], ["O", -0.18, 2.02, -2.02], ["O", 2.03, 2.03, 0.16], ["O", 2.0, -0.19, 2.35], ["O", -0.2, 2.01, 2.35], ["O", -0.21, -2.36, -2.0], ["O", 2.0, -2.36, 0.21], ["O", -2.36, 2.0, 0.19], ["O", -2.36, -0.21, -2.02]], "-3": [["Mg", 0.12, -0.1, 2.29], ["Mg", 0.06, -0.13, -2.3], ["Mg", 2.3, -0.12, -0.04], ["Mg", -2.3, -0.11, -0.12], ["Mg", 0.07, -2.34, -0.08], ["Mg", 0.29, 2.33, -0.27], ["O", -2.14, -0.12, 2.16], ["O", 2.17, -0.12, -2.17], ["O", 0.29, 1.84, 2.47], ["O", 0.08, 2.07, -2.29], ["O", -2.5, 1.81, -0.29], ["O", -2.08, -2.31, -0.08], ["O", 2.31, 2.08, -0.08], ["O", 0.06, -2.29, 2.14], ["O", -2.13, -0.17, -2.29], ["O", 2.29, -0.17, 2.14]]}}}, "notes": {"on all the methods": ["Charges from +5 to −3 were calculated, in a supercell of 78 atoms whose images lie 9.9 Å apart. There, at one mean-value k-point, away from Γ, VASP relaxed 101 defect structures with PBEsol, and then, with r²SCAN, the best at each charge that the defect held. A relaxation stops, often at its first step in the second functional, once it is predicted to gain under 4 meV more in the first or 8 meV in the second (16 after its first step), and that gain is counted. One that runs out of steps may have up to 50 meV left. The size correction (after Kumagai and Oba) uses a static permittivity of 9.8. Of the structures in PBEsol, 56 began from random places, at charges of +5, +4, +3, +2, +1, 0, −1 and −3, and one of these came to no usable end. Where PBEsol left other forms near the best there, the lowest few were relaxed in r²SCAN too. Last, 17 in PBEsol began from the best structure of a nearby charge. That stage found no clearly lower state that is counted. After all that, one more structure was supplied, since earlier runs suggested a lower state or a further stable charge. At −3 there was one that this study's own search had found and set aside, since atoms that it pushes outwards end in the far half of the first supercell. That one was relaxed in r²SCAN in the first supercell and, if it was sound there, in the larger one, which decides. At −3 it gave no clearly lower state that is counted in r²SCAN. A form that had been set aside was also relaxed in PBEsol at any nearby charges that the defect held, and was supplied there only if it then seemed likely to win.", "But for what was supplied, only its likeliest places and some random ones were calculated, so a lower one may have been missed.", "A guest that takes a host atom's site, and leaves that atom between the others, can count as this defect too, but the search often misses such forms. The values aren't compared with those of the two as separate defects, which may cost less.", "At a charge of −3 it has in effect taken one O's site in the first supercell, so the atom without a site is the host's.", "Only the nearest neighbours are listed, so longer bonds may be left out.", "Every value leaves out spin–orbit coupling, which in r²SCAN hardly changes the host's gap.", "The host was relaxed with its symmetry kept. On a coarser k-mesh that both codes took, VASP's gap with the supercell's PAW files differs from our DFT code's in HSE06 by −0.033 eV (−0.5%), and in DD-RSH-CAM by −0.105 eV (−1.2%). The conduction-band bottom is set by our DFT code's gap, so depths below it from VASP's cells would change by as much against VASP's own.", "DD-RSH-CAM's share of exact exchange comes from the electronic permittivity in r²SCAN, and wasn't made self-consistent. Fitted to the screening in the random-phase approximation on r²SCAN's bands, its inverse range is 1.47 Å⁻¹.", "The search can still miss a lower structure. In 91 settled defects of a random sample, twelve further random starting structures at each charge that they held lowered the least energy at some Fermi level by over 0.1 eV in 11, in r²SCAN's first supercell. The median of those falls was 0.4 eV (17% of the gap), and the largest 1.9 eV. Counting unstable charges too, 27 of 424 states fell by over 0.1 eV. This record's values include no such further random structures.", "To scale any error here, 0.1 eV is 1.5% of this crystal's gap in HSE06. The tests and other runs of ours that the methods' notes cite mostly used earlier builds of the programs."], "on r²SCAN": ["Aligned by the mean electrostatic potential, HSE06's valence-band top lies 0.84 eV below r²SCAN's, and its conduction-band bottom 0.04 eV above r²SCAN's, whose gap is 5.66 eV with the supercell's settings. Unless it is said below, a deep level stays put while those edges move, so its depth changes by that edge's shift.", "With r²SCAN, VASP also relaxed the states that are stable or nearly so in a larger supercell, of 160 atoms whose images lie 12.6 Å apart, and corrected them likewise. That changed their energies by −0.27 eV at +5, −0.04 eV at +4, −0.09 eV at +3, −0.09 eV at +2, −0.08 eV at +1, −0.17 eV at 0, −0.11 eV at −1, −0.50 eV at −2 and −0.20 eV at −3. The results include those changes, while the structures and the relaxation that follows a capture are the first cell's. Any other charge takes the change of the nearest one that was repeated. Counting from the valence-band top, the first cell alone gave (+3/+1) at 3.30 eV; (+1/−1) at 3.99 eV; (−1/−3) at 5.75 eV.", "The level (+5/+3) takes more than one electron at once (negative U), and there the charge +4 lies 0.11 eV higher. The level (+3/+1) takes more than one electron at once (negative U), and there the charge +2 lies 0.11 eV higher. The level (+1/−1) takes more than one electron at once, but there the charge 0 lies 0.05 eV higher, so near that a negative U isn't shown. The level (−1/−3) takes more than one electron at once (negative U), and there the charge −2 lies 0.51 eV higher.", "At a charge of −3, it has 6 Mg at 2.30 to 2.37 Å, and one O atom has moved 3.5 Å away from it. At a charge of −1, it has 1 O at 1.77 Å, and one O atom has moved 1.5 Å away from it. At a charge of +1, it has 3 O at 2.01 Å and 3 Mg at 2.24 to 2.44 Å, and one Mg atom has moved 1.2 Å away from it. At a charge of +3, it has 3 O at 1.79 Å, and one Mg atom has moved 1.6 Å away from it. At a charge of +5, it has 6 O at 1.77 to 2.03 Å, and one Mg atom has moved 2.1 Å away from it.", "At a charge of +2 the defect can capture an electron from the conduction-band bottom, which frees 3.34 eV. The atoms then move, by 2.0 amu^½ Å in mass-weighted distance, and give 1.89 eV to phonons, so the emission peaks at 1.45 eV. Of that relaxation, 0.52 eV is the correction for the cell's size, mostly for the ions' polarisation beyond it. The motion and its forces are only those within the cell. By the forces that set off that motion, the phonons' mean energy is 73 meV, and so the Huang–Rhys factor is 26. That makes the band 0.88 eV wide at half its height in the cold, and 0.93 eV at 300 K. The two states' parabolas cross 0.28 eV up, which is the classical barrier to capture without light. Any error in HSE06's gap passes into these energies. This capture is at the level (+2/+1), 3.19 eV above the valence-band top and 3.34 eV below the conduction-band bottom. That isn't among the levels above, since the state at a charge of +2 misses being stable by 0.11 eV where it comes nearest. In that state, with one unpaired electron and 40% of the atoms' spin on one As, it has 3 O at 1.92 Å and 1 Mg at 2.25 Å, and one Mg atom has moved 1.4 Å away from it. Stiff modes rule the phonons' mean energy, so the Huang–Rhys factor is a lower bound. In our tests of an earlier version of this method in GaN, emission peaks were 0.15 to 0.9 eV too low, or 4 to 26% of its gap.", "That near the valence-band top, and at so high a charge, (+5/+3) may not lie in the gap at all, given the error of the correction for the cell's size. At a charge of +5 the correction for the cell's size is 6.7 eV. It takes the charge as a point, and hasn't been tested here at so high a charge, so what rests on that state is less sure than usual.", "The size correction reaches 6.7 eV in the first supercell, so the energy at a charge of +5, +4 and +3 is less sure. The level (+5/+3) lies inside r²SCAN's own valence band, and would leave the gap if it moved with that edge to HSE06's. By this method, the last hole at a charge of +5 is bound hardly more deeply, if at all, than one that traps itself in the perfect crystal, which gains 0.33 eV with its self-interaction avoided. So it may belong or pass to the host, and that charge may not be stable. HSE06 often makes so wide a gap too narrow, by a few tenths of an eV or, in the widest, by over 2 eV, so levels may lie further from one edge or both than is given, and one just inside the true gap may be missed. The edges' error also passes into the formation energies of charged states, and of those with a shallow or localised carrier.", "The chemical potentials rest on energies at 0 K in r²SCAN, by our DFT code, of the elements, the host and any competing phases, each relaxed within its symmetry and searched for lower magnetic states in small cells. Those phases were picked from lists of known and predicted crystals by earlier calculations and learned potentials' estimates, so one may have been missed. Unmeasured cells that seem to be only the host with a little of the guest weren't counted.", "At a charge of +5 it has in effect taken one Mg's site in the first supercell, so the atom without a site is the host's."], "on HSE06": ["Our DFT code then relaxed the perfect cell and ten of the defect's structures in HSE06, on the same lattice. The perfect cell's atoms hardly moved. The valence-band top is the perfect cell's highest level, moved by HSE06's step from its k-point to the true top, and the gap of 6.5 eV is HSE06's by our DFT code.", "At each structure's end our DFT code searched for a lower electronic state, with the net spin free. The atoms were held in that search, so it can miss a state that is lower only once they have moved. For the states that count it found none more than 0.03 eV lower.", "Last, this hybrid relaxed the defect straight from each supplied structure. At −3 that gave no clearly lower state that is counted.", "With r²SCAN, VASP also relaxed the states that are stable or nearly so in a larger supercell, of 160 atoms whose images lie 12.6 Å apart, and corrected them likewise. That changed their energies by −0.27 eV at +5, −0.04 eV at +4, −0.09 eV at +3, −0.09 eV at +2, −0.08 eV at +1, −0.17 eV at 0, −0.11 eV at −1, −0.50 eV at −2 and −0.20 eV at −3. HSE06 wasn't run in that cell, and its energies at those charges are given the same changes. Any other charge takes the change of the nearest one that was repeated.", "As the Fermi level rises through the gap, the defect's charge goes from +3 to +1, then −1, then −3. (+3/+1) lies 3.38 eV above the valence-band top and 3.16 eV below the conduction-band bottom. It takes more than one electron at once (negative U), and there the charge +2 lies 0.26 eV higher. (+1/−1) lies 3.89 eV above the valence-band top and 2.65 eV below the conduction-band bottom. It takes more than one electron at once (negative U), and there the charge 0 lies 0.11 eV higher. (−1/−3) lies 5.60 eV above the valence-band top and 0.94 eV below the conduction-band bottom. It takes more than one electron at once (negative U), and there the charge −2 lies 0.64 eV higher.", "Counting from the valence-band top, the study from r²SCAN's energies, in the same gap, has (+5/+3) at 0.04 eV; (+3/+1) at 3.31 eV; (+1/−1) at 3.97 eV; (−1/−3) at 5.71 eV.", "At a charge of −3, it has 6 Mg at 2.30 to 2.36 Å, and one O atom has moved 3.5 Å away from it. At a charge of −1, it has 1 O at 1.78 Å, and one O atom has moved 1.4 Å away from it. At a charge of +1, it has 3 O at 1.99 Å and 1 Mg at 2.24 Å, and one Mg atom has moved 1.2 Å away from it. At a charge of +3, it has 3 O at 1.77 Å, and one Mg atom has moved 1.6 Å away from it.", "At a charge of +5 it can rearrange, but the best such structure that was found misses being stable by 0.08 eV where it comes nearest: it has 6 O at 1.77 to 2.00 Å, and one Mg atom has moved 2.1 Å away from it.", "The defect's own relaxation in HSE06 gained 0.02 eV at +5, 0.03 eV at +4, 0.02 eV at +3, 0.01 eV at +2, 0.02 eV at +1, 0.02 eV at 0, 0.02 eV at −1, 0.01 eV at −2 and 0.01 eV at −3.", "The following capture's numbers are only for information, and aren't settled, since one of its two states isn't counted as stable. At a charge of +2 the defect can capture an electron from the conduction-band bottom, which frees 3.42 eV. The atoms then move, by 2.1 amu^½ Å in mass-weighted distance, and give 1.92 eV to phonons, so the emission peaks at 1.50 eV. Of that relaxation, 0.52 eV is the correction for the cell's size, mostly for the ions' polarisation beyond it. The motion and its forces are only those within the cell. By the forces that set off that motion, the phonons' mean energy is 74 meV, and so the Huang–Rhys factor is 26. That makes the band 0.89 eV wide at half its height in the cold, and 0.94 eV at 300 K. The two states' parabolas cross 0.29 eV up, which is the classical barrier to capture without light. Any error in HSE06's gap passes into these energies. This capture is at the level (+2/+1), 3.12 eV above the valence-band top and 3.42 eV below the conduction-band bottom. That isn't among the levels above, since the state at a charge of +2 misses being stable by 0.26 eV where it comes nearest. In that state, with one unpaired electron and 39% of the atoms' spin on one As, it has 3 O at 1.91 Å and 1 Mg at 2.25 Å, and one Mg atom has moved 1.4 Å away from it.", "HSE06 often makes so wide a gap too narrow, by a few tenths of an eV or, in the widest, by over 2 eV, so levels may lie further from one edge or both than is given, and one just inside the true gap may be missed."], "on DD-RSH-CAM": ["Our DFT code then relaxed the perfect cell and ten of the defect's structures in DD-RSH-CAM, on the same lattice. The perfect cell's atoms hardly moved. The valence-band top is the perfect cell's highest level, moved by DD-RSH-CAM's step from its k-point to the true top, and the gap of 8.5 eV is DD-RSH-CAM's by our DFT code. DD-RSH-CAM's share of exact exchange falls from 100% at short range to 33% at long range, which is the inverse of the crystal's electronic permittivity, and is half way between at 0.3 Å.", "At each structure's end our DFT code searched for a lower electronic state, with the net spin free. The atoms were held in that search, so it can miss a state that is lower only once they have moved. For the states that count it found none more than 0.03 eV lower.", "Last, this hybrid relaxed the defect straight from each supplied structure. At −3 that gave no clearly lower state that is counted.", "With r²SCAN, VASP also relaxed the states that are stable or nearly so in a larger supercell, of 160 atoms whose images lie 12.6 Å apart, and corrected them likewise. That changed their energies by −0.27 eV at +5, −0.04 eV at +4, −0.09 eV at +3, −0.09 eV at +2, −0.08 eV at +1, −0.17 eV at 0, −0.11 eV at −1, −0.50 eV at −2 and −0.20 eV at −3. DD-RSH-CAM wasn't run in that cell, and its energies at those charges are given the same changes. Any other charge takes the change of the nearest one that was repeated.", "As the Fermi level rises through the gap, the defect's charge goes from +5 to +3, then +1, then −1, then −3. (+5/+3) lies 1.37 eV above the valence-band top and 7.16 eV below the conduction-band bottom. It takes more than one electron at once (negative U), and there the charge +4 lies 0.23 eV higher. (+3/+1) lies 4.93 eV above the valence-band top and 3.60 eV below the conduction-band bottom. It takes more than one electron at once (negative U), and there the charge +2 lies 0.40 eV higher. (+1/−1) lies 5.14 eV above the valence-band top and 3.39 eV below the conduction-band bottom. It takes more than one electron at once, but there the charge 0 lies 0.06 eV higher, so near that a negative U isn't shown. (−1/−3) lies 6.82 eV above the valence-band top and 1.71 eV below the conduction-band bottom. It takes more than one electron at once (negative U), and there the charge −2 lies 0.62 eV higher.", "Counting from the valence-band top, the study from r²SCAN's energies, in HSE06's gap of 6.5 eV, has (+5/+3) at 0.04 eV; (+3/+1) at 3.31 eV; (+1/−1) at 3.97 eV; (−1/−3) at 5.71 eV. That puts (+5/+3) 6.50 eV, (+3/+1) 3.23 eV, (+1/−1) 2.56 eV and (−1/−3) 0.83 eV below HSE06's conduction-band bottom.", "At a charge of −3, it has 6 Mg at 2.32 to 2.38 Å, and one O atom has moved 3.5 Å away from it. At a charge of −1, it has 1 O at 1.76 Å, and one O atom has moved 1.4 Å away from it. At a charge of +1, it has 3 O at 1.99 Å and 1 Mg at 2.26 Å, and one Mg atom has moved 1.2 Å away from it. At a charge of +3, it has 3 O at 1.74 Å, and one Mg atom has moved 1.5 Å away from it. At a charge of +5, it has 6 O at 1.76 to 1.96 Å, and one Mg atom has moved 2.1 Å away from it.", "The defect's own relaxation in DD-RSH-CAM gained 0.12 eV at +5, 0.13 eV at +4, 0.11 eV at +3, 0.05 eV at +2, 0.05 eV at +1, 0.05 eV at 0, 0.03 eV at −1, 0.03 eV at −2 and 0.04 eV at −3.", "The following capture's numbers are only for information, and aren't settled, since one of its two states isn't counted as stable. At a charge of +1 the defect can capture a hole from the valence-band top, which frees 4.53 eV. The atoms then move, by 2.0 amu^½ Å in mass-weighted distance, and give 1.73 eV to phonons, so the emission peaks at 2.80 eV. Of that relaxation, 0.50 eV is the correction for the cell's size, mostly for the ions' polarisation beyond it. The motion and its forces are only those within the cell. By the forces that set off that motion, the phonons' mean energy is 67 meV, and so the Huang–Rhys factor is 26. That makes the band 0.80 eV wide at half its height in the cold, and 0.86 eV at 300 K. The two states' parabolas cross 1.1 eV up, which is the classical barrier to capture without light. Any error in DD-RSH-CAM's gap passes into these energies. This capture is at the level (+2/+1), 4.53 eV above the valence-band top and 4.00 eV below the conduction-band bottom. That isn't among the levels above, since the state at a charge of +2 misses being stable by 0.40 eV where it comes nearest. In that state, with one unpaired electron and 37% of the atoms' spin on one As, it has 3 O at 1.89 Å and 1 Mg at 2.27 Å, and one Mg atom has moved 1.4 Å away from it.", "At a charge of +5 the correction for the cell's size is 5.6 eV. It takes the charge as a point, and hasn't been tested here at so high a charge, so what rests on that state is less sure than usual.", "In the study in r²SCAN, the last hole at a charge of +5 is bound hardly more deeply, if at all, than one that traps itself in the perfect crystal, which gains 0.33 eV with its self-interaction avoided. So it may belong or pass to the host, and that charge may not be stable. In our tests on oxides of Zn, Cd or main-group metals, DD-RSH-CAM's gap was usually wider than the measured one, in nine of them by 0.7 eV on average. So this gap may be too wide, and levels may lie nearer one edge or both than is given.", "At a charge of +5 it has in effect taken one Mg's site in the first supercell, so the atom without a site is the host's."]}, "run_times": ["HSE06 single point, with a search for lower states, in our DFT code, 2 runs (78 to 79 atoms): 170 to 215 s each on 8 vCPUs (AMD EPYC, Intel Xeon).", "HSE06 relaxation, with a search for lower states, in our DFT code, 11 runs (78 to 79 atoms): 87 to 2,184 s each on 8 vCPUs (AMD EPYC, Intel Xeon).", "HSE06 band edges of the host in our DFT code (2 atoms): 5 s on 16 vCPUs (AMD EPYC).", "DD-RSH-CAM single point, with a search for lower states, in our DFT code, 2 runs (78 to 79 atoms): 275 to 1,588 s each on 8 vCPUs (AMD EPYC, Intel Xeon).", "DD-RSH-CAM relaxation, with a search for lower states, in our DFT code, 11 runs (78 to 79 atoms): 150 to 2,031 s each on 8 vCPUs (AMD EPYC, Intel Xeon).", "DD-RSH-CAM band edges of the host in our DFT code (2 atoms): 6 s on 16 vCPUs (AMD EPYC).", "HSE06 single point of a reference in our DFT code (2 atoms): 57 s on 8 vCPUs (AMD EPYC).", "r²SCAN single point, with a search for lower states, in our DFT code, 6 runs (78 to 79 atoms): 38 to 99 s each on 8 vCPUs (AMD EPYC, Intel Xeon).", "r²SCAN single point of a reference in our DFT code (2 atoms): 6 s on 8 vCPUs (AMD EPYC).", "G₀W₀ of the host in our DFT code (2 atoms): 4 s on 32 vCPUs (AMD EPYC).", "G₀W₀ of a doped supercell in our DFT code, 5 runs (79 atoms): 40 to 141 s each on 16 vCPUs (AMD EPYC, Intel Xeon)."]}